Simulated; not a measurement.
{"formula": "Sr2Si2Se5", "space_group": "P2_1/c", "property": "spin–orbit splittings at the band edges", "method": {"name": "r²SCAN with spin–orbit coupling", "program": "dft", "known_error": "In our tests on 11 semiconductors with no atom heavier than tellurium, r²SCAN's split-off energies were typically 5% under the measured ones (in Carrier and Wei, arXiv:cond-mat/0403409), while its gaps are usually too narrow, and its spin splittings have had only one test against measurement (Sakano et al., arXiv:1205.3005)."}, "notes": ["The bands, and so the gap, were made self-consistent with spin–orbit coupling, with no atom moved.", "The crystal has an inversion, which with time reversal keeps every level twofold, so no band's spins are split.", "Coordinates of k are in the reciprocal axes of the conventional cell.", "The remaining notes are on the crystal's structure and ground state.", "The gap in r²SCAN+rVV10 is typically 20 to 30% too narrow, by our tests."], "structure": {"cell": {"a": 8.367, "b": 12.18, "c": 12.033, "beta": 130.97}, "sites": [["Sr", "4e", 0.0165, 0.1614, 0.4681], ["Sr", "4e", 0.4546, 0.6987, 0.521], ["Si", "4e", 0.161, 0.0507, 0.1583], ["Si", "4e", 0.49, 0.0174, 0.6911], ["Se", "4e", 0.0735, 0.2001, 0.2193], ["Se", "4e", 0.0937, 0.0845, 0.9386], ["Se", "4e", 0.2602, 0.5557, 0.9646], ["Se", "4e", 0.3311, 0.5086, 0.2872], ["Se", "4e", 0.4732, 0.7055, 0.7935]], "relaxed_in": "r²SCAN+rVV10", "starting_structure": "a guess, made by putting other elements into another crystal's structure, and relaxing or resizing it with learned potentials"}, "values": {"r²SCAN_gap_without_the_coupling_eV": 2.38, "r²SCAN_gap_with_the_coupling_eV": 2.36, "valence_top_at": "zone-boundary point k = (0.5, 0, 0)", "conduction_bottom_at": "near k = (0.32, 0, −0.34)", "valence_spin_splitting_meV": 0, "valence_spin_splitting_coefficient_α_eV_Å": 0, "conduction_spin_splitting_meV": 0, "conduction_spin_splitting_coefficient_α_eV_Å": 0}, "ground_state": {"method": "r²SCAN+rVV10", "program": "dft", "energy_above_hull_meV_per_atom": 0, "magnetic_order": "none"}, "notes_on_the_results": {"notes": ["Without the coupling, neither edge is a threefold level that lies clear of the other bands, so no split-off energy is given."]}, "run_times": {"this_property": ["r²SCAN single point (36 atoms, 12 k-points): 27 s on 4 vCPUs (AMD EPYC).", "r²SCAN single point (36 atoms, 54 k-points): 24 s on 16 vCPUs (AMD EPYC).", "r²SCAN single point with band energies, 3 runs (36 atoms, 12 k-points): from 17 s (bands at 15 k-points) to 50 s (bands at 55 k-points) on 16 vCPUs (AMD EPYC), summing to 1.9 min.", "r²SCAN+SOC single point with band energies (36 atoms, 12 k-points, with a search for the band edges over many further k-points): 71 s on 16 vCPUs (AMD EPYC).", "Together these used 57 vCPU-minutes."]}}